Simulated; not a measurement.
{"formula": "CaVO3", "space_group": "C2/m", "property": "surface energy and work function", "of": {"face": "(1 1 -1)", "terminations": ["CaO, with O at 0.19 Å beneath it as cut", "O, with V at 0.93 Å and O at 1.86 Å beneath it as cut"]}, "method": {"name": "r²SCAN on a slab", "program": "dft", "known_error": "In our r²SCAN tests on four faces of Fe and Ni, work functions were 0.25 to 1.0 eV too low, and Fe's mean surface energy matched measurement; other magnets' are untested."}, "notes": ["The slab was started in the crystal's magnetic order, and no other was tried at the face.", "The surface stress is rough: in our test on one face of a metal, it went from 0.8 to 1.9 N/m with the mesh and the thickness.", "The moments are sizes, for each element's outermost atoms, however deep those lie. Each is within a sphere whose radius is about 0.4 of its atom's shortest bond, so a change in that bond at the face changes the value by that alone.", "The cut parts a slightly buckled plane of atoms, and a face that ends in the whole plane can have very different values.", "The cut breaks 32.5 Ca–O (2.44 to 2.89 Å) and 12.2 V–O (1.89 to 1.92 Å) bonds per nm², for the two new faces together.", "The slab's two sides differ, so its energy and stress are their means, and any pair of numbers is in the order of the terminations.", "The slab's atoms weren't shaken in DFT, so any distortion that orders the orbitals at the face may have been missed. In our tests with a U on six faces whose ions have a choice of orbitals, shaking lowered two surface energies, by 12 and 23%.", "The slab is bare and stoichiometric. A learned potential (PET-OMat) chose its cut and starting positions, from which r²SCAN relaxed it, with its middle held. A reconstruction may have been missed, and no other thickness was tried.", "The remaining notes are on the crystal's structure and ground state.", "Without a U, r²SCAN can turn an insulating oxide or halide with moments into a metal.", "r²SCAN can give a metal moments that are too large, or that the real one lacks, and can choose the wrong order."], "caution": "Some of these results are doubtful; see the notes after them.", "values": {"mean_surface_energy_J_per_m2": 1.22, "work_function_eV": [2.9, 6.06], "mean_tensile_surface_stress_averaged_over_directions_N_per_m": -2.7, "outer_atoms_move_out_from_slab_middle_A": [{"O": -0.41, "Ca": -0.16}, {"O": 0.47}], "moment_within_spheres_of_topmost_atoms_μB": [{"V": 0.29}, {"V": 0.09}], "their_moment_within_spheres_in_the_crystal_μB": [{"V": 0.8}, {"V": 0.82}]}, "structure": {"cell": {"a": 7.541, "b": 7.474, "c": 5.333, "beta": 134.71}, "sites": [["Ca", "4i", 0.2419, 0, 0.4929], ["V", "4e", 0.25, 0.25, 0], ["O", "4g", 0, 0.21, 0], ["O", "4h", 0, 0.214, 0.5], ["O", "4i", 0.3212, 0, 0.0666]], "relaxed_in": "r²SCAN", "starting_structure": "a calculated one from the Alexandria database", "slab": {"atoms": 60, "thickness_A": 13.0, "surface_cell": {"a": 5.33, "b": 9.24, "gamma": 89.3}}}, "ground_state": {"method": "r²SCAN", "program": "dft", "energy_above_hull_meV_per_atom": 7, "magnetic_order": "ferromagnetic"}, "notes_on_the_results": {"notes": ["Relaxing moves O atoms by up to 1.6 Å, so the values are of a face that has rearranged, and may no longer end as it was cut.", "In r²SCAN+U (U = 1 eV on V) the crystal has a gap of 0.21 eV. Here it's relaxed and cut without the U, which our slabs keep only for closed shells, or for magnets with a clear gap. The slab's d or f electrons may still have settled in other orbitals than the crystal's, which isn't checked directly.", "Another cut of this face gives 1.27 J/m², as the mean of its two sides.", "The remaining notes are on the crystal's structure and ground state.", "The crystal's structure is within 0.1 Å of space group Imma.", "The crystal's relaxation began in space group P-1 with 10 atoms in the primitive cell, and ended within 0.03 Å of the higher symmetry of space group C2/m.", "The crystal lies 7 meV per atom above another structure of this formula, one from the Materials Project in space group Pnma."]}, "run_times": {"this_property": ["The learned potential PET-OMat, first guess at the structure, which DFT may not use (10 atoms): 8 s on 4 vCPUs (AMD EPYC).", "The learned potential PET-OMat, screening and relaxations of candidate slabs, 3 runs (at most 96 atoms): from 3.1 min (1 face) to 4.5 min (12 faces) on 16 vCPUs (AMD EPYC), summing to 12 min.", "r²SCAN relaxation in a fixed cell, 6 runs (spin-polarised, cell with vacuum): from 2.6 min (30 atoms, 49 k-points, 9 steps) to 7.8 min (60 atoms, 28 k-points, 13 steps) on 16 vCPUs (AMD EPYC), summing to 33 min.", "r²SCAN single point, 11 runs (spin-polarised): from 64 s (10 atoms, 1,815 k-points) to 8.3 min (60 atoms, 66 k-points, cell with vacuum) on 16 vCPUs (AMD EPYC), summing to 41 min.", "Together these used 23 vCPU-hours.", "These runs were for 6 cuts of its faces together."]}}